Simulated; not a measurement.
{"formula": "Ag3PS4", "space_group": "P-43n", "property": "refractive index and optical absorption", "method": {"name": "r²SCAN by independent particles, moved to HSE06's gap, without excitons, local fields, phonons or spin–orbit coupling", "program": "dft", "known_error": "In our tests on 54 crystals with direct gaps over 1.2 eV, it missed the refractive index measured below the gap by 3% on average, while Abbe numbers were about a quarter too high, and absorption near the edge was often only half the measured."}, "notes": ["The onsets share the error of HSE06's gap. In our tests on 80 compounds of Cu or Ag, HSE06 missed the measured gap by 0.35 eV on average, and was usually too narrow.", "The remaining notes are on the crystal's structure and ground state.", "r²SCAN puts Cu's and Ag's filled d levels too high, so such a compound's gap is typically 0.6 to 1.1 eV too narrow, and can close."], "caution": "Some of these results are doubtful; see the notes after them.", "values": {"refractive_index_at_long_wavelengths": 2.54, "electronic_permittivity": 6.45, "refractive_index_at_589_nm": 2.72, "abbe_number": null, "onset_of_direct_absorption_at_1_per_μm_eV": 2.84, "onset_above_band_gap_eV": 0.96, "onset_of_direct_absorption_at_10_per_μm_eV": 3.38, "direct_absorption_at_589_nm_per_μm": 0.22, "efficiency_of_an_ideal_solar_cell_0.5_μm_thick_by_direct_absorption_percent": 8.9}, "structure": {"cell": {"a": 6.926}, "sites": [["Ag", "6c", 0.25, 0.5, 0], ["P", "2a", 0, 0, 0], ["S", "8e", 0.1718, 0.1718, 0.1718]], "relaxed_in": "r²SCAN", "starting_structure": "a calculated one from the Open Quantum Materials Database"}, "ground_state": {"method": "r²SCAN", "program": "dft", "energy_above_hull_meV_per_atom": 27, "magnetic_order": "none"}, "notes_on_the_results": {"notes": ["Every transition is moved up by 0.66 eV, which makes the least direct gap 1.87 eV, as in HSE06. That is also its band gap.", "The transition across r²SCAN's least direct gap, at Γ, is weak: its Kane energy 2|p|²/m is 0.28 eV, as a mean over polarisations. That is summed over the 3 transitions within about 0.03 eV of the lowest. The first transition at that point whose mean Kane energy is 1 eV or more lies 1.92 eV higher.", "Direct absorption that is under 1 per μm, but can still matter in a thick piece, begins at the least direct gap of 1.87 eV.", "Up to 9 eV, the mean ε₂, smoothed, has peaks of 7.3 at 4.2 eV, 11 at 5.8 eV and 8.3 at 7.1 eV.", "Light of 589 nm lies above the direct gap, so the index there is the real part of a complex one, which we haven't tested and which can change fast with the wavelength. The index rises by 0.1633 from 656 to 486 nm, for an Abbe number of 10.5, which doesn't count, since the crystal absorbs at or near those wavelengths.", "Sunlight (AM1.5G) offers 17.6 mA/cm² above the band gap of 1.87 eV, of which a film 500 nm thick on a mirror, with no reflection at its front, absorbs 6.2. With only the radiative loss of a perfect absorber with that gap, a film's efficiency would be 8.9%.", "The remaining notes are on the crystal's structure and ground state.", "The crystal lies 27 meV per atom above another structure of this formula, a measured one (COD 1510028) in space group Pmn2_1."]}, "run_times": {"this_property": ["HSE06 single point with band energies, 2 runs (16 atoms, 54 k-points): 42 s (bands at 1 k-point) and 65 s (bands at 3 k-points) on 16 vCPUs (AMD EPYC).", "r²SCAN single point with independent-particle optics, 2 runs (16 atoms, 54 k-points): 11 s (1 k-point for the optics, 23 empty bands) and 2.6 min (64 empty bands) on 4 vCPUs (AMD EPYC).", "Together these used 40 vCPU-minutes."]}}